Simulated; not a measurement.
{"formula": "Ni6ZnAl", "space_group": "P-6m2", "property": "Bader charges", "method": {"name": "r²SCAN, with Bader's analysis of the density", "program": "our DFT code", "known_error": "In our tests on over 100 crystals, our DFT code's and VASP's mean charges of an element differed by 0.01 e in the median, and by about 0.3 e at most, in perchlorates, where our DFT code's match a calculation with all the electrons."}, "notes": ["A Bader charge is not an oxidation state: in a salt it's usually smaller, and in an alloy it also counts how the atoms share the space.", "Our own script averages the atoms' charges, and gives any maximum of the density on a bond between two like atoms of a non-metal or metalloid to those atoms.", "Electrons between the atoms, as in an electride, count as an atom's unless the density has a maximum there.", "The remaining notes are on the crystal's structure and ground state.", "r²SCAN can give a metal moments that are too large, or that the real one lacks, and can choose the wrong order."], "caution": "The crystal's structure or ground state is in some doubt; see the notes after the results.", "structure": {"cell": {"a": 5.014, "c": 4.049}, "sites": [["Ni", "3j", 0.5028, 0.4972, 0], ["Ni", "3k", 0.8311, 0.1689, 0.5], ["Zn", "1a", 0, 0, 0], ["Al", "1d", "1/3", "2/3", 0.5]], "relaxed_in": "r²SCAN", "starting_structure": "a calculated one from the Open Quantum Materials Database"}, "values": {"mean_charges_e": {"Ni": -0.39, "Zn": 0.33, "Al": 1.99}, "mean_basin_volumes_Å3": {"Ni": 12.1, "Zn": 10.4, "Al": 5.2}}, "ground_state": {"method": "r²SCAN", "program": "our DFT code", "energy_above_hull_meV_per_atom": 25, "magnetic_order": "ferromagnetic"}, "notes_on_the_results": {"notes": ["The remaining notes are on the crystal's structure and ground state.", "Another structure of this formula, one from Alexandria in space group P4/mmm, lies 13 meV per atom below the crystal."]}, "run_times": {"this_property": ["Our DFT code, r²SCAN single point with Bader charges (8 atoms, 1,200 k-points, spin-polarised): 3.0 min on 4 vCPUs (Intel Xeon)."]}}